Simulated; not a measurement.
{"material": "amorphous Zr₀.₆Y₀.₄O₁.₈ on monolayer MoS₂", "family": "amorphous insulators on monolayer channels", "design": {"channel": "MoS2", "host": "Zr", "guest": "Y", "share": 0.4, "nitrogen": 0}, "what": "one periodic stack of amorphous Zr₀.₆Y₀.₄O₁.₈ and monolayer MoS₂, with two interfaces", "formula": "Mo12Y16Zr24H8O76S24", "method": "A stack is periodic, with one perfect trigonal prismatic sheet of 12 formula units between the two faces of a film of the insulator. The film was melted and quenched alone by the learned potential PET-MAD, with every mass set to 25 u, and four hydrogens on each face, which extra anions balance (two H₂O in an oxide). Restraints kept it within 21 Å, the anions apart, and each hydrogen on an anion near its face. That potential, with D3's dispersion, laid the sheet on the film and set the stack's height. Then r²SCAN+rVV10 relaxed its atoms for up to about eight steps at Γ, and r²SCAN at one other k-point lined up the sheet and the film's middle by the potentials at their atoms. The insulator's edges are medians over 6 cells of the glass alone, which PET-MAD quenched and r²SCAN relaxed. They are from PBE0 with 1/ε∞ of exact exchange, in one snapshot of PET-MAD's zero-point and 300 K vibrations. The sheet is cut from the 2H crystal, as r²SCAN+rVV10 relaxes that. Its edges are the free sheet's in HSE06, each moved as spin–orbit coupling moves r²SCAN's. The code is our DFT code, but for the crystal, the spin–orbit shifts and the glass's ε∞, which are VASP's.", "check_against_measurements": {"summary": "This method failed its check, against 20 barriers for holes by photoemission on MoS₂ and WS₂ of one or more layers. A change of insulator was 1.31 eV off (root mean square), where 0.5 was allowed and predicting no change gives 1.28. The values were 1.0 eV off, and the worst, one each of TiO₂ and ZnO, 2.5 eV. Three changes of channel on silica were 0.95 eV off, against 0.57. Six conduction edges by internal photoemission were from 0.4 eV too low to 1.4 eV too high. These figures are from before hydrogen was tethered to the anions in the melt. The channel's gap, which the barrier for electrons subtracts, is unchecked, as are the density, the permittivity and the bonds.", "properties": {}}, "caveats": ["The barriers rest on the dipoles of the film's faces, which the potential and the assumed amount of hydrogen set, and the standard errors leave that out. The potential feels no long-range field, and nothing keeps a film unpolarised. So a stack's barriers are for the film's middle, between faces whose own can differ by 2 eV. An insulator that is grown on a sheet may meet it quite differently, and its screening of the sheet's gap isn't included.", "A stack has a gap if r²SCAN gives it over 0.3 eV at its one k-point. The others are averaged in, and the mean is unsound if they are the majority.", "By our own rule, a cell is partly crystallised if its cations' strongest Bragg peak is over half a perfect crystal's. Glassy ones have 0.15 to 0.4 of it, and some lie between.", "The hybrid's gaps of these glasses can miss those of real films by about 2 eV either way. Silica's is 9.9 eV against a measured 8.9 (Afanas'ev and Stesmans, 2000).", "The quick quench leaves defects in some films, such as molecules of water, or silicon with under four anions."], "against_photoemission": "This very pair wasn't compared. In the check's ZrO₂ on monolayer MoS₂, the barrier for holes is 1.51 eV below one group's measured value. In the check's ZrO₂ on multilayer MoS₂, the barrier for holes is 0.23 eV above one group's measured value. Those two groups' measurements conflict by about 1.7 eV, once the calculated change with thickness is allowed for. This design may miss by another amount.", "this_stack": {"electron_barrier_ev": 2.751, "hole_barrier_ev": 0.854, "r2scan_gap_at_one_k_point_ev": 1.967}, "mean_of_all_stacks": {"electron_barrier_ev": 2.706, "hole_barrier_ev": 0.896, "percent_with_a_gap": 100.0}, "partly_crystallised": false, "strongest_bragg_peak_of_the_cations": 0.317, "closest_pair_across_without_hydrogen": {"atoms": "S–O", "angstrom": 3.14}, "hydrogens_on_no_anion": 0, "oxygens_with_two_or_more_hydrogens": 0, "quench_ps": 14.4, "structure_from_learned_potential": {"lattice_angstrom": [[11.0, 0.0, 0.0], [-5.5, 9.526, 0.0], [0.0, 0.0, 25.45]], "sites_fractional": [["Mo", 0.1837, 0.6791, 0.0561], ["S", 0.8527, 0.3474, 0.9941], ["S", 0.8499, 0.3459, 0.1166], ["Mo", 0.35, 0.0115, 0.0548], ["S", 0.0178, 0.6798, 0.9949], ["S", 0.0169, 0.679, 0.1171], ["Mo", 0.1842, 0.1797, 0.0562], ["S", 0.8512, 0.8459, 0.9949], ["S", 0.851, 0.8459, 0.1172], ["Mo", 0.3515, 0.5133, 0.056], ["S", 0.0171, 0.1793, 0.9952], ["S", 0.0175, 0.1802, 0.1175], ["Mo", 0.5178, 0.8464, 0.0559], ["S", 0.1837, 0.5128, 0.9952], ["S", 0.184, 0.5127, 0.1173], ["Mo", 0.5193, 0.348, 0.0545], ["S", 0.1824, 0.0124, 0.9947], ["S", 0.1852, 0.0131, 0.117], ["Mo", 0.6855, 0.6794, 0.0561], ["S", 0.3502, 0.3461, 0.9946], ["S", 0.354, 0.3475, 0.1162], ["Mo", 0.8509, 0.0121, 0.0561], ["S", 0.5199, 0.6811, 0.9955], ["S", 0.5183, 0.6799, 0.1172], ["Mo", 0.6863, 0.1798, 0.0544], ["S", 0.3501, 0.8443, 0.9945], ["S", 0.3507, 0.8468, 0.1168], ["Mo", 0.8507, 0.5126, 0.0556], ["S", 0.518, 0.1792, 0.9936], ["S", 0.5192, 0.1801, 0.1135], ["Mo", 0.0169, 0.8456, 0.0561], ["S", 0.686, 0.5148, 0.994], ["S", 0.6841, 0.5119, 0.1166], ["Mo", 0.0169, 0.346, 0.0561], ["S", 0.6852, 0.0116, 0.9945], ["S", 0.6844, 0.0143, 0.1162], ["O", 0.5817, 0.785, 0.3498], ["Y", 0.3117, 0.6817, 0.6681], ["O", 0.292, 0.0011, 0.6291], ["O", 0.7021, 0.2672, 0.5242], ["O", 0.7455, 0.4259, 0.3336], ["Zr", 0.8689, 0.7112, 0.7871], ["O", 0.2714, 0.1867, 0.8168], ["Zr", 0.5829, 0.6672, 0.8366], ["O", 0.085, 0.3232, 0.4879], ["O", 0.4953, 0.1771, 0.231], ["Y", 0.7747, 0.9737, 0.4194], ["O", 0.0015, 0.5535, 0.4835], ["O", 0.7638, 0.6141, 0.7163], ["Zr", 0.3185, 0.3796, 0.6267], ["Zr", 0.0658, 0.0241, 0.3509], ["Y", 0.4608, 0.5705, 0.3147], ["O", 0.2218, 0.2413, 0.2247], ["Y", 0.5146, 0.6682, 0.5548], ["O", 0.2024, 0.8462, 0.8279], ["Zr", 0.353, 0.2105, 0.2655], ["Zr", 0.4493, 0.1414, 0.6717], ["O", 0.0414, 0.0226, 0.5397], ["Zr", 0.803, 0.2697, 0.3454], ["Zr", 0.3278, 0.8966, 0.5627], ["O", 0.3492, 0.5911, 0.4947], ["Y", 0.1435, 0.5644, 0.3327], ["O", 0.9952, 0.6616, 0.3562], ["O", 0.5686, 0.1525, 0.3275], ["O", 0.4671, 0.8422, 0.6062], ["O", 0.7496, 0.6538, 0.8527], ["O", 0.1547, 0.9354, 0.4032], ["Zr", 0.6296, 0.4082, 0.5514], ["O", 0.5607, 0.967, 0.415], ["O", 0.1044, 0.5648, 0.7072], ["O", 0.1645, 0.5023, 0.8065], ["O", 0.0306, 0.0992, 0.4194], ["O", 0.456, 0.8888, 0.5071], ["O", 0.9286, 0.5524, 0.787], ["O", 0.6064, 0.0781, 0.6737], ["Y", 0.1607, 0.532, 0.5385], ["O", 0.9856, 0.3708, 0.3961], ["Y", 0.3707, 0.9575, 0.3582], ["O", 0.5427, 0.8414, 0.8353], ["O", 0.7186, 0.2623, 0.4214], ["O", 0.425, 0.1103, 0.4252], ["O", 0.1686, 0.7014, 0.5906], ["Y", 0.9398, 0.357, 0.7549], ["O", 0.4587, 0.4274, 0.5709], ["O", 0.7891, 0.1146, 0.769], ["O", 0.9609, 0.3548, 0.2902], ["O", 0.6388, 0.7742, 0.4698], ["O", 0.1595, 0.2454, 0.3379], ["O", 0.3054, 0.5449, 0.5991], ["O", 0.2496, 0.0466, 0.3122], ["Y", 0.2272, 0.0729, 0.4758], ["Zr", 0.602, 0.6557, 0.7102], ["Y", 0.957, 0.7065, 0.5485], ["O", 0.411, 0.0776, 0.7484], ["O", 0.3883, 0.2897, 0.6819], ["Zr", 0.7983, 0.6278, 0.3329], ["O", 0.2447, 0.4822, 0.2771], ["O", 0.8181, 0.1189, 0.4848], ["O", 0.9867, 0.9309, 0.8007], ["O", 0.2522, 0.7434, 0.4008], ["O", 0.0646, 0.7914, 0.737], ["Zr", 0.6631, 0.9315, 0.6446], ["O", 0.8661, 0.8503, 0.3599], ["Zr", 0.9712, 0.1585, 0.5449], ["Y", 0.546, 0.9729, 0.7616], ["O", 0.9647, 0.0408, 0.2818], ["Zr", 0.0924, 0.276, 0.2697], ["O", 0.14, 0.079, 0.7194], ["Zr", 0.9267, 0.0444, 0.7512], ["Zr", 0.5554, 0.0887, 0.4756], ["O", 0.5875, 0.2715, 0.6155], ["O", 0.7236, 0.7878, 0.7714], ["Zr", 0.7023, 0.6348, 0.4591], ["Zr", 0.7791, 0.2752, 0.6112], ["O", 0.3229, 0.2859, 0.4347], ["Y", 0.542, 0.3245, 0.3897], ["O", 0.5596, 0.8207, 0.7103], ["Zr", 0.0787, 0.7357, 0.4298], ["O", 0.7035, 0.6846, 0.2792], ["O", 0.6158, 0.4237, 0.4709], ["O", 0.4559, 0.3679, 0.314], ["O", 0.3041, 0.5268, 0.3807], ["O", 0.849, 0.363, 0.6797], ["Zr", 0.1968, 0.9849, 0.778], ["Y", 0.0735, 0.0032, 0.6386], ["O", 0.6356, 0.5684, 0.3829], ["O", 0.6316, 0.729, 0.6317], ["Y", 0.2897, 0.3389, 0.7546], ["O", 0.8263, 0.4949, 0.5899], ["Zr", 0.7464, 0.8948, 0.2975], ["Zr", 0.8858, 0.3357, 0.4728], ["O", 0.9718, 0.786, 0.6243], ["O", 0.6418, 0.9129, 0.2387], ["O", 0.3737, 0.5188, 0.6917], ["O", 0.419, 0.5532, 0.8835], ["O", 0.4964, 0.5321, 0.7783], ["O", 0.1678, 0.8448, 0.5043], ["O", 0.7905, 0.0788, 0.3442], ["Zr", 0.1545, 0.682, 0.7802], ["Y", 0.4361, 0.7353, 0.4299], ["O", 0.1252, 0.229, 0.6084], ["Zr", 0.1794, 0.3295, 0.4158], ["O", 0.2994, 0.7763, 0.2987], ["O", 0.0638, 0.256, 0.7477], ["O", 0.3324, 0.798, 0.7414], ["O", 0.9043, 0.7369, 0.4605], ["O", 0.955, 0.3452, 0.562], ["O", 0.4035, 0.0939, 0.5276], ["O", 0.7945, 0.091, 0.5936], ["O", 0.8666, 0.9787, 0.678], ["Y", 0.9365, 0.6061, 0.6735], ["O", 0.7106, 0.6259, 0.5396], ["H", 0.5639, 0.1651, 0.2894], ["H", 0.331, 0.7894, 0.2628], ["H", 0.6351, 0.9293, 0.2021], ["H", 0.5249, 0.1704, 0.1959], ["H", 0.1955, 0.4967, 0.8415], ["H", 0.4735, 0.8266, 0.8616], ["H", 0.3106, 0.2066, 0.8515], ["H", 0.3878, 0.5155, 0.9179]]}, "structure_after_r2scan": {"lattice_angstrom": [[11.0, 0.0, 0.0], [-5.5, 9.526, 0.0], [0.0, 0.0, 25.45]], "sites_fractional": [["Mo", 0.2012, 0.666, 0.0325], ["S", 0.8684, 0.3332, 0.9712], ["S", 0.8681, 0.3326, 0.0942], ["Mo", 0.3679, 0.9996, 0.0325], ["S", 0.0342, 0.6663, 0.9712], ["S", 0.035, 0.6662, 0.0941], ["Mo", 0.2012, 0.166, 0.033], ["S", 0.8686, 0.833, 0.9713], ["S", 0.8683, 0.8329, 0.0944], ["Mo", 0.3683, 0.5, 0.0323], ["S", 0.0343, 0.1657, 0.9714], ["S", 0.0346, 0.1661, 0.0943], ["Mo", 0.5352, 0.8331, 0.0323], ["S", 0.2004, 0.4991, 0.9712], ["S", 0.2019, 0.4997, 0.0938], ["Mo", 0.5352, 0.3333, 0.0327], ["S", 0.201, 0.9995, 0.9713], ["S", 0.2019, 0.9999, 0.0942], ["Mo", 0.7024, 0.6664, 0.0328], ["S", 0.3676, 0.3321, 0.9713], ["S", 0.3684, 0.3335, 0.094], ["Mo", 0.8682, 0.9993, 0.0329], ["S", 0.5371, 0.667, 0.9711], ["S", 0.535, 0.6666, 0.0938], ["Mo", 0.7019, 0.1664, 0.0325], ["S", 0.3679, 0.8328, 0.971], ["S", 0.3684, 0.8329, 0.0937], ["Mo", 0.8682, 0.4995, 0.0328], ["S", 0.5352, 0.1664, 0.9712], ["S", 0.535, 0.1663, 0.0938], ["Mo", 0.0349, 0.833, 0.0328], ["S", 0.7019, 0.4996, 0.9714], ["S", 0.7016, 0.4994, 0.0943], ["Mo", 0.0347, 0.3327, 0.0328], ["S", 0.7023, 0.9999, 0.9711], ["S", 0.7012, 0.9994, 0.0938], ["O", 0.5782, 0.7911, 0.3542], ["Y", 0.3091, 0.689, 0.6778], ["O", 0.2879, 0.0061, 0.6371], ["O", 0.6984, 0.2718, 0.5314], ["O", 0.7437, 0.4306, 0.3407], ["Zr", 0.8605, 0.7178, 0.7931], ["O", 0.264, 0.1906, 0.8266], ["Zr", 0.5704, 0.6614, 0.8407], ["O", 0.0813, 0.3263, 0.4959], ["O", 0.4863, 0.1788, 0.23], ["Y", 0.7704, 0.978, 0.4256], ["O", 0.9998, 0.5584, 0.4906], ["O", 0.7651, 0.6295, 0.7205], ["Zr", 0.3133, 0.3865, 0.6341], ["Zr", 0.0647, 0.0303, 0.3584], ["Y", 0.4587, 0.5726, 0.3226], ["O", 0.2209, 0.2496, 0.2303], ["Y", 0.5117, 0.6732, 0.5616], ["O", 0.191, 0.8523, 0.8375], ["Zr", 0.3511, 0.214, 0.2698], ["Zr", 0.4462, 0.146, 0.6793], ["O", 0.036, 0.0263, 0.5479], ["Zr", 0.8018, 0.2749, 0.3526], ["Zr", 0.3226, 0.9013, 0.5704], ["O", 0.3446, 0.5932, 0.5017], ["Y", 0.1421, 0.5707, 0.3401], ["O", 0.9928, 0.667, 0.3632], ["O", 0.5629, 0.1565, 0.333], ["O", 0.4624, 0.8533, 0.6145], ["O", 0.7374, 0.6535, 0.8596], ["O", 0.1517, 0.9406, 0.4101], ["Zr", 0.6239, 0.4111, 0.5584], ["O", 0.5563, 0.9714, 0.4216], ["O", 0.1019, 0.5738, 0.7163], ["O", 0.1203, 0.5062, 0.8262], ["O", 0.0276, 0.1047, 0.4266], ["O", 0.4486, 0.8911, 0.514], ["O", 0.9156, 0.5605, 0.7915], ["O", 0.6013, 0.0824, 0.6843], ["Y", 0.157, 0.5371, 0.5466], ["O", 0.9828, 0.3739, 0.4036], ["Y", 0.3658, 0.962, 0.3656], ["O", 0.5328, 0.8369, 0.8441], ["O", 0.7146, 0.267, 0.428], ["O", 0.4211, 0.1139, 0.4324], ["O", 0.1625, 0.7067, 0.5975], ["Y", 0.9343, 0.3653, 0.7645], ["O", 0.4553, 0.4332, 0.5791], ["O", 0.7865, 0.1219, 0.7778], ["O", 0.9609, 0.3608, 0.2978], ["O", 0.6347, 0.7795, 0.4762], ["O", 0.159, 0.252, 0.3458], ["O", 0.3044, 0.5546, 0.6071], ["O", 0.2472, 0.0532, 0.3181], ["Y", 0.2244, 0.0776, 0.483], ["Zr", 0.5985, 0.6614, 0.7153], ["Y", 0.9505, 0.7123, 0.5556], ["O", 0.4021, 0.0785, 0.756], ["O", 0.3847, 0.2941, 0.6879], ["Zr", 0.7967, 0.6323, 0.3405], ["O", 0.2444, 0.4894, 0.2848], ["O", 0.8121, 0.1228, 0.4916], ["O", 0.9785, 0.9375, 0.8082], ["O", 0.2482, 0.7474, 0.4076], ["O", 0.0614, 0.801, 0.7453], ["Zr", 0.6582, 0.9403, 0.6526], ["O", 0.863, 0.8582, 0.3663], ["Zr", 0.9661, 0.1627, 0.5521], ["Y", 0.5415, 0.9761, 0.7704], ["O", 0.9658, 0.0491, 0.2892], ["Zr", 0.0918, 0.2817, 0.278], ["O", 0.1376, 0.0909, 0.7282], ["Zr", 0.9291, 0.0596, 0.7596], ["Zr", 0.552, 0.0922, 0.483], ["O", 0.584, 0.2743, 0.6228], ["O", 0.7096, 0.7859, 0.7796], ["Zr", 0.6939, 0.6361, 0.466], ["Zr", 0.7778, 0.284, 0.6182], ["O", 0.3195, 0.2901, 0.4412], ["Y", 0.5388, 0.3274, 0.3962], ["O", 0.5524, 0.824, 0.7175], ["Zr", 0.0752, 0.7402, 0.4376], ["O", 0.7047, 0.6906, 0.2862], ["O", 0.6086, 0.4257, 0.478], ["O", 0.4545, 0.3698, 0.3188], ["O", 0.3017, 0.5318, 0.3882], ["O", 0.8486, 0.3702, 0.6868], ["Zr", 0.1907, 0.9907, 0.7866], ["Y", 0.0692, 0.0094, 0.6466], ["O", 0.6298, 0.5713, 0.3893], ["O", 0.6278, 0.739, 0.6378], ["Y", 0.2929, 0.3388, 0.761], ["O", 0.8212, 0.4996, 0.597], ["Zr", 0.747, 0.9002, 0.3032], ["Zr", 0.8819, 0.3402, 0.48], ["O", 0.97, 0.7933, 0.6313], ["O", 0.6649, 0.9244, 0.2381], ["O", 0.3678, 0.5231, 0.6999], ["O", 0.3706, 0.5188, 0.8686], ["O", 0.5047, 0.5268, 0.7806], ["O", 0.1617, 0.8511, 0.511], ["O", 0.7853, 0.083, 0.3501], ["Zr", 0.1444, 0.6874, 0.7901], ["Y", 0.4316, 0.7396, 0.4372], ["O", 0.121, 0.2343, 0.6158], ["Zr", 0.176, 0.335, 0.4239], ["O", 0.2907, 0.7823, 0.305], ["O", 0.0675, 0.2719, 0.7589], ["O", 0.3283, 0.7963, 0.7544], ["O", 0.8954, 0.734, 0.4652], ["O", 0.9517, 0.3508, 0.5688], ["O", 0.4009, 0.0996, 0.5351], ["O", 0.7903, 0.0973, 0.6014], ["O", 0.8629, 0.9871, 0.6874], ["Y", 0.9359, 0.6136, 0.6808], ["O", 0.7047, 0.6296, 0.5464], ["H", 0.562, 0.1696, 0.2949], ["H", 0.3227, 0.7938, 0.2693], ["H", 0.6393, 0.9239, 0.2023], ["H", 0.5242, 0.1769, 0.1964], ["H", 0.194, 0.4974, 0.844], ["H", 0.4589, 0.8209, 0.8685], ["H", 0.2812, 0.2024, 0.8638], ["H", 0.347, 0.4424, 0.8926]]}, "definitions": "The barrier for holes is the channel's valence edge less the insulator's, and that for electrons is the insulator's conduction edge less the channel's. By our own rule, the glass's valence edge passes over one filled level for every 20 anions, which in oxides usually puts it 0.2 to 0.7 eV under the highest, and with nitrogen can put it further. Its conduction edge passes over up to as many empty levels that are spread over fewer than ten atoms.", "run_times": ["r²SCAN and HSE06 on the channel in our DFT code, 2 runs (3 to 12 atoms): 8 to 30 s each on 16 vCPUs (AMD EPYC, Intel Xeon).", "melt, quench and vibrations of the glass with PET-MAD, 6 runs (98 atoms): 1,517 to 1,562 s each on 4 vCPUs (AMD EPYC).", "r²SCAN relaxation of the glass in our DFT code, 6 runs (98 atoms): 111 to 409 s each on 16 vCPUs (AMD EPYC).", "levels of the glass in our DFT code, once with HSE06 and twice with dielectric-dependent PBE0, 6 runs (98 atoms): 197 to 481 s each on 16 vCPUs (AMD EPYC, Intel Xeon).", "melt and quench of the film with PET-MAD, 16 runs (124 atoms): 1,610 to 2,078 s each on 4 vCPUs (AMD EPYC).", "relaxation of the sheet on the film with PET-MAD and D3, 16 runs (160 atoms): 314 to 682 s each on 4 vCPUs (AMD EPYC, Intel Xeon).", "r²SCAN+rVV10 relaxation of the stack in our DFT code, 16 runs (160 atoms): 63 to 151 s each on 16 vCPUs (AMD EPYC, Intel Xeon)."]}